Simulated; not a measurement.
{"formula": "Cs2TcICl5", "space_group": "I4mm", "property": "relaxed structure and formation energy", "method": {"name": "r²SCAN+rVV10", "program": "dft"}, "notes": ["A learned potential took the relaxation's first steps, and DFT finished it. No distortion of lower symmetry was looked for, except any that an order of spins or orbitals brings, so the crystal may be unstable against one.", "The values with spin–orbit coupling rest on a further run, with no atom moved and the spins started along c. All the others leave it out.", "The hull is built from a list of measured and predicted phases of these elements, in the same method. Most of those were relaxed by a learned potential and then loosely by DFT, which in a few left the potential's cell as it was.", "In our tests the cohesive energies of 22 transition metals missed by 0.4 eV per atom on average, and a compound carries its elements' errors in proportion.", "The density takes Tc's mass number as 98.", "A label such as Cl1 counts that element's sites, in the structure's order.", "The formation energy is relative to bcc Cs, hcp Tc, solid I₂ and Cl₂ molecules.", "Our list of phases has no other structure of this formula, so none was compared.", "Technetium has no stable isotope, so this crystal is radioactive.", "Its gap is called direct or indirect in the zone of the magnetic cell, which is twice as large as the crystal's primitive cell and folds its bands.", "Without a U, the gap in r²SCAN+rVV10 of a compound with moments on an open d shell can be several times too narrow.", "With spin–orbit coupling a gap in r²SCAN+rVV10 is usually too narrow, so it needn't be nearer the real one than the gap without.", "r²SCAN+rVV10 can choose the wrong magnetic order, or give one to a crystal that really has none."], "structure": {"cell": {"a": 7.563, "c": 9.93}, "sites": [["Cs", "4b", 0, 0.5, 0], ["Tc", "2a", 0, 0, 0.2494], ["I", "2a", 0, 0, 0.9758], ["Cl", "2a", 0, 0, 0.4894], ["Cl", "8c", 0.2216, 0.2216, 0.2481]], "relaxed_in": "r²SCAN+rVV10", "before_relaxation": {"source": "a calculated one from the Alexandria database", "space_group": "I4mm", "cell": {"a": 7.826, "c": 10.439}, "sites": [["Cs", "4b", 0, 0.5, 0], ["Tc", "2a", 0, 0, 0.2486], ["I", "2a", 0, 0, 0.9856], ["Cl", "2a", 0, 0, 0.4774], ["Cl", "8c", 0.2154, 0.2154, 0.2478]]}}, "values": {"formation_energy_eV_per_atom": -1.644, "energy_above_hull_meV_per_atom": 18, "cohesive_energy_eV_per_atom": 3.45, "band_gap_eV": 1.82, "gap_is_direct": true, "least_direct_gap_eV": 1.82, "density_g_per_cm3": 3.9, "volume_Å3_per_atom": 31.56, "magnetic_order": "antiferromagnetic", "kind_of_order_is_decided_in_this_method": true, "net_moment_μB_per_formula_unit": 0.0, "formation_energy_with_spin_orbit_eV_per_atom": -1.642, "band_gap_with_spin_orbit_eV": 1.55, "dimensions_of_bonding": 3, "is_polar": true, "nearest_neighbours_Å": {"Tc–Cl": 2.37, "Tc–I": 2.72, "Cs–Cl": 3.65}, "neighbours": {"Cs": "10 Cl (4 at 3.65, 4 at 3.67 and 2 at 3.78 Å) and 2 I at 3.79 Å [CsCl₁₀I₂ cuboctahedron]", "Tc": "5 Cl (4 at 2.37 and 1 at 2.38 Å) and 1 I at 2.72 Å [TcCl₅I octahedron]", "I": "1 Tc at 2.72 Å and 4 Cs at 3.79 Å", "Cl1": "1 Tc at 2.38 Å and 4 Cs at 3.78 Å", "Cl2": "1 Tc at 2.37 Å and 4 Cs (2 at 3.65 and 2 at 3.67 Å)"}, "lowest_mixture_of_other_formulas": [{"formula": "Cs2TcCl6", "space_group": "Fm-3m", "share_of_atoms": 0.833, "formation_energy_eV_per_atom": -1.794, "structure_is_from": "the Materials Project"}, {"formula": "Cs2TcI6", "space_group": "Fm-3m", "share_of_atoms": 0.167, "formation_energy_eV_per_atom": -1.001, "structure_is_from": "the Materials Project"}], "energy_above_that_mixture_meV_per_atom": 18}, "notes_on_the_results": {"on_the_method": {"known_error": "On compounds with a large volume per atom in our tests, it missed measured formation enthalpies by 0.06 eV per atom and volumes by 1.7% on average. Its competing phases and elements may have used any of our builds. Put on one zero, their energies agreed within 0.13 meV per atom in nine of ten, but about one magnetic run in fifty ended in another state."}}, "run_times": {"relaxation_and_ground_state": ["The learned potential PET-MAD, first guess at the structure, which DFT may not use (9 atoms): 13 s on 4 vCPUs (AMD EPYC).", "r²SCAN+rVV10 single point, 8 runs: from 8 s (9 atoms, 45 k-points, light settings) to 31 s (9 atoms, 128 k-points, spin-polarised) on 4 vCPUs (Intel Xeon), summing to 2.5 min.", "r²SCAN+rVV10 single point, 2 runs (18 atoms, spin-polarised): 11 s (32 k-points, light settings) and 25 s (64 k-points) on 16 vCPUs (Intel Xeon).", "r²SCAN+rVV10 relaxation (9 atoms, 45 k-points, spin-polarised, 5 steps): 14 s on 16 vCPUs (Intel Xeon).", "r²SCAN+rVV10 single point with band energies, 3 runs (18 atoms, spin-polarised): from 28 s (18 k-points, bands at 11 k-points) to 80 s (64 k-points, bands at 29 k-points) on 16 vCPUs (Intel Xeon), summing to 2.6 min.", "r²SCAN+rVV10+SOC single point with band energies, 2 runs (18 atoms, 18 k-points): 31 s (with a search for the band edges over many further k-points) and 45 s (bands at 11 k-points) on 16 vCPUs (Intel Xeon).", "Together these used 86 vCPU-minutes."]}}